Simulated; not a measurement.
{"formula": "BaCaO2", "space_group": "Pnma", "property": "point defect", "of": {"defect": "Cl on O's site", "site": ["O", "4c", 0.1561, 0.25, 0.752]}, "method": {"name": "HSE06 supercell at one k-point, with the atoms held where r²SCAN left them after a search in PBEsol, and corrected for its size", "program": "VASP 6.6.1, with our DFT code for the band gap and the permittivities, and pydefect 0.10.1 for the correction"}, "notes": ["Charges from +1 to −1 were calculated, in a supercell of 64 atoms whose images lie 9.7 Å apart. There, at one mean-value k-point, away from Γ, VASP relaxed eleven defect structures with PBEsol, and then, with r²SCAN, the best at each charge that the defect held. A relaxation stops, often at its first step in the second functional, once it is predicted to gain under 4 meV more in the first or 8 meV in the second, and that gain is counted. One that runs out of steps may have up to 50 meV left. The size correction (after Kumagai and Oba) uses a static permittivity of 15.0 to 18.8 by axis. Of two sites it is on the one that is lowest at a charge of +1, by 0.12 eV in PBEsol. Its other charges were started only there, and on another site its levels may differ.", "Only the nearest neighbours are listed, so longer bonds may be left out.", "The remaining notes are on the crystal's structure and ground state.", "The gap in r²SCAN is typically 20 to 30% too narrow, by our tests."], "caution": "Some of these results are doubtful; see the notes after them.", "values": {"host_band_gap_eV": 4.27, "stable_charges": [1, 0], "further_charges_may_be_stable": true, "transition_levels": [{"charges": "+1/0", "above_valence_band_eV": 4.24, "below_conduction_band_eV": 0.03, "kind": "shallow donor"}]}, "structure": {"cell": {"a": 6.256, "b": 3.713, "c": 12.127}, "sites": [["Ba", "4c", 0.0896, 0.25, 0.1421], ["Ca", "4c", 0.413, 0.25, 0.8926], ["O", "4c", 0.1561, 0.25, 0.752], ["O", "4c", 0.2158, 0.25, 0.4817]], "relaxed_in": "r²SCAN", "starting_structure": "a calculated one from the Materials Project"}, "ground_state": {"method": "r²SCAN", "program": "our DFT code", "energy_above_hull_meV_per_atom": 59, "magnetic_order": "none"}, "notes_on_the_results": {"notes": ["VASP then ran HSE06 on two of the defect's structures and on the perfect cell, with the atoms held. Those are the states that were stable in r²SCAN or might become so, and the hybrid hasn't tested any other charge. The valence-band top is the perfect cell's highest level, moved by r²SCAN's step from its k-point to the true top, and the gap of 4.3 eV is HSE06's by our DFT code.", "As the Fermi level rises through the gap, the defect's charge goes from +1 to 0. (+1/0) is shallow: no deeper state of its electron was found, and a hydrogen-like model with a calculated band mass of 0.69 free-electron masses binds it by roughly 0.032 eV. No negative state was found to be stable in the gap (but no starting structure put a second electron into the first one's distortion).", "Counting from the valence-band top, the study from r²SCAN's energies, in the same gap, has (+1/0) at 4.12 eV. That study's energy at a charge of 0 isn't plain r²SCAN's, whose self-interaction tends to spread a carrier. The trapped electron's energy is taken from its orbital, as calculated in the same structure without that carrier. Not all of that study's levels are settled.", "At a charge of +1, it has 2 Ca at 2.61 Å, 4 Ba at 2.99 Å and 2 O at 3.12 Å, where O had 2 Ca at 2.33 Å, 4 Ba at 2.73 to 2.78 Å and 2 O at 3.13 Å.", "At a charge of −1 the extra electrons spread widely from each of the search's usual starting structures that settled in PBEsol, whose conduction band lies too low. So four distorted starting structures were relaxed again at a k-point where that band lies 0.46 eV higher. None gave a settled structure with those electrons localised in the gap. A DX centre isn't ruled out.", "A shallow level's depth isn't the hybrid's own, since the model takes its mass and permittivity from the study in r²SCAN. HSE06 often makes so wide a gap too narrow, by a few tenths of an eV or, in the widest, by over 2 eV, so levels may lie further from one edge or both than is given, and one just inside the true gap may be missed."], "on_the_method": {"known_error": "Twenty donors' levels were 0.13 eV from measured ones on average, but the eight deeper than 0.1 eV were 0.3 off and the worst 1.2."}}, "run_times": {"this_property": ["Our DFT code, r²SCAN single point (16 atoms, 30 k-points): 11 s on 4 vCPUs (AMD EPYC).", "Our DFT code, HSE06 single point with band energies (16 atoms, 30 k-points, bands at 1 k-point): 40 s on 16 vCPUs (AMD EPYC).", "Our DFT code, r²SCAN single point with band energies (16 atoms, 64 k-points, bands at 4 k-points): 14 s on 4 vCPUs (AMD EPYC).", "Our DFT code, r²SCAN DFPT Γ-point phonons, permittivity and Born charges with their ground state (16 atoms, 30 k-points, further k-points of its own for the field's response): 34 s on 16 vCPUs (AMD EPYC).", "pydefect, finite-size charge corrections, 15 runs: 2 to 3 s each on 4 vCPUs (AMD EPYC), summing to 35 s.", "Its runs, timed or not, include those on the perfect crystal, and the semilocal search for the defect's structures."]}}